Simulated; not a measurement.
{"formula": "VIr2Zn", "space_group": "P4/mmm", "property": "Mössbauer parameters", "of": {"nucleus": "193Ir"}, "method": {"name": "r²SCAN", "program": "dft", "known_error": "These runs use the DFT code's usual PAW data, as the ground state did."}, "notes": ["The hyperfine field rests on the calculated magnetic order, leaves out its orbital and dipolar parts, which can be as large, and isn't given as a value. It has hardly been tested at this nucleus, and may be several times off.", "Spin–orbit coupling is left out, which can move the gradients at and beside Ir. In our tests it moved some heavy elements' by next to nothing, and Bi's in Bi₂Se₃ by over half.", "The gradients are those of the magnetic state, whose order, uneven filling of the orbitals or slight distortion can give a site a gradient or an asymmetry that the structure's symmetry forbids.", "The remaining notes are on the crystal's structure and ground state.", "r²SCAN can give a metal moments that are too large, or that the real one lacks, and can choose the wrong order."], "caution": "The crystal's structure or ground state is in some doubt; see the notes after the results.", "structure": {"cell": {"a": 2.83, "c": 6.842}, "sites": [["V", "1a", 0, 0, 0], ["Ir", "2h", 0.5, 0.5, 0.2425], ["Zn", "1b", 0, 0, 0.5]], "relaxed_in": "r²SCAN", "starting_structure": "a calculated one from the Alexandria database"}, "values": {"sites": {"Ir": {"isomer_shift_mm_per_s": 0.53, "quadrupole_splitting_mm_per_s": 2.77, "Vzz_1e21_V_per_m2": 18.0, "asymmetry": 0, "Vzz_axis": "along c", "contact_hyperfine_field_T": null}}}, "ground_state": {"method": "r²SCAN", "program": "dft", "energy_above_hull_meV_per_atom": 14, "magnetic_order": "ferromagnetic", "kind_of_order_is_decided_in_this_method": false}, "notes_on_the_results": {"notes": ["The parameters are for atoms at rest. Velocities are for the γ ray of 73 keV. The splitting has the sign of eQVzz, for the ground level's tabulated quadrupole moment Q of +751 mb (Stone, IAEA, INDC(NDS)-0833, 2021).", "At Ir the calculation gives a contact hyperfine field of −21.6 T, counted as positive along the crystal's net spin moment.", "By Löwdin's projections in the DFT code, Ir's d orbitals hold 8.15 electrons, and dxy + dx²−y² − (dxz + dyz)/2 − dz² is −0.08, with z along the axis of Vzz. These counts move charge from anions to cations, so they compare only between sites with like neighbours, and to about 0.03 electron. A positive imbalance makes Vzz more positive, but uneven p orbitals, which aren't counted, often outweigh it.", "The isomer shift is against Ir metal, from the density at the nucleus by a straight line that is fitted to the measured shifts of 7 sites. So few sites make the known error itself unsure, and five of them are complex ions, which we calculated in salts of our own choice.", "The remaining notes are on the crystal's structure and ground state.", "The magnetic order is undecided, since the lowest states are too close to rank with confidence."]}, "run_times": {"this_property": ["r²SCAN single point with electric field gradients (4 atoms, 18,502 k-points, spin-polarised): 49 s on 16 vCPUs (Intel Xeon).", "r²SCAN single point with electric field gradients on a coarser k-mesh as a check (4 atoms, 7,056 k-points, spin-polarised): 65 s on 4 vCPUs (Intel Xeon).", "r²SCAN single point (4 atoms, 4,608 k-points, spin-polarised): 1.7 min on 4 vCPUs (AMD EPYC).", "Together these used 24 vCPU-minutes."]}}